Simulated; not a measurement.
{"formula": "SrYAgS3", "space_group": "P2_1/m", "property": "Bader charges", "method": {"name": "r²SCAN, with Bader's analysis of the density", "program": "our DFT code", "known_error": "In our tests on over 100 crystals, our DFT code's and VASP's mean charges of an element differed by 0.01 e in the median, and by about 0.3 e at most, in perchlorates, where our DFT code's match a calculation with all the electrons."}, "notes": ["Sites are numbered by element in the order of the structure's list, and are given only where an element's atoms differ by 0.05 e or more.", "A Bader charge is not an oxidation state: in a salt it's usually smaller, and in an alloy it also counts how the atoms share the space.", "Our own script averages the atoms' charges, and gives any maximum of the density on a bond between two like atoms of a non-metal or metalloid to those atoms.", "The remaining notes are on the crystal's structure and ground state.", "r²SCAN puts Cu's and Ag's filled d levels too high, so such a compound's gap is typically 0.6 to 1.1 eV too narrow, and can close."], "caution": "The crystal's structure or ground state is in some doubt; see the notes after the results.", "values": {"mean_charges_e": {"Ag": 0.22, "Sr": 1.56, "Y": 2.02, "S": -1.27}, "charges_of_unlike_sites_e": {"S1": -1.31, "S2": -1.42, "S3": -1.07}, "mean_basin_volumes_Å3": {"Ag": 18.4, "Sr": 19.2, "Y": 14.4, "S": 30.2}}, "structure": {"cell": {"a": 8.208, "b": 4.027, "c": 8.9, "beta": 104.22}, "sites": [["Ag", "2e", 0.0955, 0.25, 0.0861], ["Sr", "2e", 0.1981, 0.25, 0.7373], ["Y", "2e", 0.6732, 0.25, 0.6651], ["S", "2e", 0.1042, 0.25, 0.3708], ["S", "2e", 0.5606, 0.25, 0.346], ["S", "2e", 0.7456, 0.25, 0.986]], "relaxed_in": "r²SCAN", "starting_structure": "a calculated one from the Alexandria database"}, "ground_state": {"method": "r²SCAN", "program": "our DFT code", "energy_above_hull_meV_per_atom": 22, "magnetic_order": "none"}, "notes_on_the_results": {"notes": ["The remaining notes are on the crystal's structure and ground state.", "Another structure of this formula, one from OQMD in space group C2/m, lies 19 meV per atom below the crystal."]}, "run_times": {"this_property": ["Our DFT code, r²SCAN single point with Bader charges (12 atoms, 144 k-points): 23 s on 4 vCPUs (AMD EPYC)."]}}